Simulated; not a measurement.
{"material": "amorphous As₂₆Ge₁₄S₆₀", "nominal_atomic_percent": {"As": 26.0, "Ge": 14.0, "S": 60.0}, "how_its_cells_were_made": "A learned potential (a NEP) cooled 6 melts of about 100 atoms (starting temperature 1200 K) at 0.7 K/ps, under 0.3 GPa, and another, PET-MAD, annealed them. VASP, in r²SCAN+rVV10 without spin, then relaxed each glass's atoms and volume at 0 K. The melts were cooled under a load, which was chosen to bring six trial glasses near their measured densities. So fast a quench leaves more disorder than a real glass has, and the composition may really crystallise or unmix.", "cell": "Number 4 of 6. One cell's values scatter about the glass's.", "atoms_in_the_cell": {"As": 26, "Ge": 14, "S": 60}, "structure": {"method": "A learned potential's quench, last relaxed in r²SCAN+rVV10 by our DFT code.", "cubic_cell_side_angstrom": 13.989, "positions_angstrom": {"As": [[9.97, 12.34, 2.35], [9.28, 1.28, 0.6], [0.86, 9.6, 6.0], [1.49, 3.61, 6.72], [9.04, 11.91, 8.5], [4.46, 12.8, 8.69], [6.15, 12.9, 6.86], [1.74, 5.69, 8.15], [4.53, 8.98, 3.88], [6.87, 13.91, 2.23], [13.78, 7.39, 5.4], [12.18, 10.54, 12.98], [12.5, 0.04, 8.74], [10.99, 2.83, 3.52], [9.7, 6.43, 0.3], [8.39, 7.2, 2.27], [3.45, 13.16, 2.06], [9.25, 5.79, 5.53], [8.73, 9.01, 9.76], [1.66, 10.32, 1.31], [1.11, 1.9, 1.98], [0.42, 9.41, 12.64], [5.3, 0.15, 11.88], [0.35, 12.87, 11.55], [12.57, 2.28, 9.88], [11.28, 13.28, 4.28]], "Ge": [[11.7, 9.4, 7.43], [6.98, 7.7, 13.13], [1.19, 6.47, 11.38], [4.83, 9.96, 0.7], [4.76, 1.52, 6.12], [4.34, 9.33, 7.19], [10.82, 3.3, 12.61], [11.8, 2.59, 6.46], [12.71, 5.42, 13.51], [3.13, 3.13, 3.84], [4.64, 2.92, 10.97], [12.62, 10.7, 2.47], [4.62, 5.83, 11.17], [6.55, 6.96, 6.15]], "S": [[2.47, 11.44, 3.16], [8.07, 1.87, 2.42], [0.91, 4.73, 10.03], [11.37, 3.54, 8.41], [3.11, 2.13, 7.48], [9.11, 8.33, 13.13], [8.51, 7.93, 5.67], [10.49, 10.11, 2.55], [6.54, 1.11, 7.37], [3.17, 7.51, 11.17], [11.71, 8.25, 5.47], [13.64, 8.03, 10.99], [2.6, 8.19, 6.4], [10.66, 8.11, 8.93], [13.16, 0.83, 6.72], [6.57, 1.88, 11.08], [5.83, 9.57, 12.75], [10.89, 1.57, 11.24], [6.74, 6.5, 11.26], [1.76, 0.07, 0.82], [5.26, 2.8, 4.38], [5.31, 6.85, 4.3], [12.02, 0.89, 2.85], [11.47, 5.22, 11.64], [9.87, 2.17, 5.39], [6.56, 6.52, 0.97], [3.1, 8.57, 1.06], [6.12, 9.89, 2.47], [7.7, 10.15, 8.07], [1.61, 10.96, 11.55], [13.82, 9.89, 7.99], [2.48, 4.84, 5.11], [4.52, 13.41, 5.38], [8.76, 5.25, 3.32], [3.44, 10.77, 8.58], [8.78, 3.21, 13.5], [3.36, 1.11, 11.05], [7.39, 4.96, 6.59], [13.63, 6.32, 7.4], [4.18, 4.28, 12.7], [11.82, 7.02, 0.82], [4.12, 12.02, 0.17], [12.33, 11.91, 11.23], [0.63, 13.53, 9.35], [0.12, 9.03, 2.4], [10.76, 11.41, 7.08], [1.78, 1.36, 4.11], [9.47, 11.0, 10.55], [5.57, 10.16, 5.53], [8.07, 12.46, 3.54], [4.61, 4.49, 9.37], [2.87, 3.4, 1.69], [12.63, 3.84, 4.82], [5.85, 12.45, 10.42], [5.57, 7.65, 8.04], [0.92, 5.7, 13.46], [12.89, 11.98, 0.63], [7.7, 13.65, 0.13], [13.11, 11.97, 4.22], [12.35, 3.33, 0.28]]}}, "density": {"method": "The volume that VASP's r²SCAN+rVV10 gave after the learned potential's quench.", "known_error": "It was about 4% under the measured density in 32 chalcogenide glasses and films.", "g_per_cm3": 2.97}, "thermal_conductivity": {"method": "Calculated by the harmonic theory of Allen and Feldman, in r²SCAN+rVV10 without spin, by our plane-wave PAW DFT code. That relaxed the cell's atoms again at its volume, to 0.003 eV/Å, and found its force constants by perturbation theory, at 300 eV and Γ. They were interpolated to 4×4×4 wavevectors, with the long-ranged forces of the Born charges. A mode's diffusivity sums its couplings to the others by the heat flux, and we gave that sum's delta function a Gaussian's standard deviation of 0.58 meV, which is four spacings of the lower half of the modes. The modes have Bose–Einstein statistics, and the structure is frozen at every temperature. Anharmonicity, the long free paths of sound waves, any electrons' heat and a film's interfaces are left out.", "known_error": "It usually reads low, and it failed its check on changes. For about 35 chalcogenide glasses and films at room temperature, it gave a median of about 0.75 of the measured value, and 0.6 to 1.15 for eight in ten. Most bulk selenides read about 0.7, as did Ge₂Sb₂Te₅, the best-measured film, while one laboratory's films and two Te-rich glasses mostly read high. It followed the changes among bulk Ge–Ga–Se glasses, but among like tellurides it did worse than assuming none. Other temperatures are unchecked, and many such glasses soften or crystallise below 600 K.", "cautions": ["Some of these results are doubtful; see the notes after them."], "at_300_k_w_per_m_k": 0.177, "along_x_y_and_z_at_300_k_w_per_m_k": [0.176, 0.18, 0.175], "by_temperature_w_per_m_k": {"100 K": 0.144, "150 K": 0.16, "200 K": 0.169, "250 K": 0.174, "300 K": 0.177, "400 K": 0.181, "500 K": 0.183, "600 K": 0.184}, "notes_on_the_results": {"cautions": ["In this cell, some interpolated modes away from Γ are imaginary, and are left out."]}}, "dielectric_response": {"method": "Perturbation theory in r²SCAN+rVV10 by our DFT code, on one shifted k-point, with the ions' part from the harmonic modes at Γ. One soft mode can dominate that part in a cell.", "known_error": "These weren't checked against measurements, and defect levels in a quenched cell's gap can inflate them. In 99 chalcogenide cells the electronic constant was a median 6% above that of a method in VASP, and the static one 9%.", "electronic_dielectric_constant": 5.24, "static_dielectric_constant": 7.15, "mean_born_charges_e": {"As": 1.57, "Ge": 2.58, "S": -1.28}}, "run_times": ["r²SCAN+rVV10 relaxation, perturbation theory with a field and Allen–Feldman sums in our DFT code (100 atoms): 643 s on 16 vCPUs (AMD EPYC)."]}